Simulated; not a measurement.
{"material": "Ru(0001) on SiC(110) (zinc blende structure)", "family": "metal films on ceramics with which they would react", "design": {"metal": "Ru(0001)", "substrate": "SiC(110)"}, "interface": "Ru(0001) on SiC(110) (zinc blende structure)", "metal_structure": "hcp", "model": "A clean film on a clean face, at 0 K. It is strained to a common cell with at least six of its atoms to a layer, and never to a smaller one or a multiple of that, even where the two lattices match, so it usually meets the face at many different sites. The work of adhesion is the work to part them, or twice the metal's surface energy if that is less. The contact angle follows from it by the Young–Dupré equation.", "method": "r²SCAN+rVV10 with PAW at 450 eV, in the DFT code. The learned potential PET-MAD searched for the face's reconstruction and the film's placing, and DFT relaxed the lowest that it found, with the ceramic's lower half held and the film's outer layers rigid. There is no dipole correction. Each material's crystal and surface energy, and an insulator's band edges, were calculated once beforehand, and aren't among this design's timed runs.", "check_against_measurements": {"summary": "This method failed its check. On 45 pairs that would react, changes in the work of adhesion were 1.3 J/m² from those of liquid drops, mostly read at second hand, where 0.45 was allowed and predicting none gives 0.94. Under half of the large changes had the right sign. The drops' works were divided by 0.78, for temperature. A real drop lies on the products of its reaction, while this film lies on the unreacted crystal. The angle was not scored, and the height and any barrier are unchecked.", "properties": {}}, "known_limit": "The work to part is the strained film's, while the metal's surface energy is the unstrained one. The contact angle, the cap on the work of adhesion and any interface energy therefore mix the two, and may be biased where the strain changes the film's area by over 5%, as it does in this cell. The size of that bias wasn't calculated.", "warnings": ["A barrier below about 1 eV may be no barrier at all, since r²SCAN's Fermi level stops near its own conduction edge, which lies up to 0.8 eV below HSE06's."], "work_of_adhesion_J_per_m2": 4.0, "work_to_part_J_per_m2": 4.0, "work_to_part_before_sides_relax_J_per_m2": 5.51, "work_to_part_by_PET_MAD_J_per_m2": 3.39, "given_back_as_sides_relax_J_per_m2": {"film": 0.58, "ceramic": 0.93}, "contact_angle_degrees": 76, "metal_surface_energy_J_per_m2": 3.24, "ceramic_surface_energy_mean_of_both_faces_J_per_m2": 3.4, "first_layer_above_highest_ceramic_atom_angstrom": 1.95, "first_layer_to_nearest_ceramic_atom": {"Ru–C": {"least_angstrom": 2.14, "mean_angstrom": 2.44, "film_atoms": 14, "film_atoms_near_the_least": 10, "near_means_within_angstrom": 0.35}, "Ru–Si": {"least_angstrom": 2.44, "mean_angstrom": 2.6, "film_atoms": 14, "film_atoms_near_the_least": 12, "near_means_within_angstrom": 0.35}}, "in_the_top_angstrom_of_a_cell_of_the_bare_face": "1 C and 1 Si", "area_angstrom2": 80.3, "film_principal_strains": [-0.0216, -0.068], "angle_as_laid_between_film_shortest_in_plane_bond_and_face_shortest_repeat_degrees": 0.0, "k_mesh": [6, 2, 1], "electron_barrier_with_HSE06_edges_eV": 0.81, "ceramic_HSE06_gap_on_its_mesh_eV": 2.22, "barrier_range_over_the_middle_atoms_eV": 0.33, "barrier_definition": "The bulk's HSE06 conduction edge, lined up on the electrostatic potential at the slab's middle atoms, less the slab's r²SCAN+rVV10 Fermi level. The range is the span of those atoms' line-ups. That span is between single sites of a thin, relaxed slab, and isn't the mean's error. In 173 test designs the innermost atoms alone moved the mean by at most about 0.25 eV.", "bulk_HSE06_and_r2SCAN_edges_seconds_on_16_CPUs": 9, "structure_relaxed_by_PET_MAD": {"cell_angstrom": [[0.0, 4.352, 0.0], [-18.462, 0.0, 0.0], [0.0, 0.0, 27.508]], "elements": ["C", "C", "C", "C", "C", "C", "Si", "Si", "Si", "Si", "Si", "Si", "C", "C", "C", "C", "C", "C", "Si", "Si", "Si", "Si", "Si", "Si", "C", "C", "C", "C", "C", "C", "Si", "Si", "Si", "Si", "Si", "Si", "C", "C", "C", "C", "C", "C", "Si", "Si", "Si", "Si", "Si", "Si", "C", "C", "C", "C", "C", "C", "Si", "Si", "Si", "Si", "Si", "Si", "C", "C", "C", "C", "C", "C", "Si", "Si", "Si", "Si", "Si", "Si", "Ru", "Ru", "Ru", "Ru", "Ru", "Ru", "Ru", "Ru", "Ru", "Ru", "Ru", "Ru", "Ru", "Ru", "Ru", "Ru", "Ru", "Ru", "Ru", "Ru", "Ru", "Ru", "Ru", "Ru", "Ru", "Ru", "Ru", "Ru", "Ru", "Ru", "Ru", "Ru", "Ru", "Ru", "Ru", "Ru", "Ru", "Ru", "Ru", "Ru", "Ru", "Ru", "Ru", "Ru", "Ru", "Ru", "Ru", "Ru", "Ru", "Ru", "Ru", "Ru", "Ru", "Ru", "Ru", "Ru"], "positions_angstrom": [[-13.84, 3.303, 5.5], [-10.763, 3.303, 5.5], [-7.686, 3.303, 5.5], [-4.609, 3.303, 5.5], [-1.532, 3.303, 5.5], [-16.917, 3.303, 5.5], [-15.378, 4.153, 5.724], [-12.301, 4.153, 5.724], [-9.224, 4.153, 5.724], [-6.147, 4.153, 5.724], [-3.07, 4.153, 5.724], [-18.455, 4.153, 5.724], [-15.382, 1.123, 7.006], [-12.304, 1.123, 7.006], [-9.228, 1.123, 7.006], [-6.15, 1.123, 7.006], [-3.073, 1.123, 7.006], [-18.459, 1.123, 7.006], [-13.843, 2.186, 6.974], [-10.766, 2.186, 6.974], [-7.689, 2.186, 6.974], [-4.612, 2.186, 6.974], [-1.535, 2.186, 6.974], [-16.92, 2.186, 6.974], [-13.847, 3.264, 8.569], [-10.77, 3.264, 8.569], [-7.693, 3.264, 8.569], [-4.616, 3.264, 8.569], [-1.539, 3.264, 8.569], [-16.924, 3.264, 8.569], [-15.385, 0.0, 8.569], [-12.308, 0.0, 8.569], [-9.231, 0.0, 8.569], [-6.154, 0.0, 8.569], [-3.077, 0.0, 8.569], [0.0, 0.0, 8.569], [-15.392, 1.09, 10.105], [-12.312, 1.098, 10.087], [-9.228, 1.098, 10.087], [-6.148, 1.09, 10.106], [-3.076, 1.083, 10.114], [-0.002, 1.083, 10.114], [-13.849, 2.179, 10.105], [-10.769, 2.18, 10.1], [-7.69, 2.179, 10.105], [-4.614, 2.174, 10.108], [-1.538, 2.166, 10.098], [-16.925, 2.174, 10.108], [-13.851, 3.288, 11.633], [-10.77, 3.294, 11.619], [-7.689, 3.288, 11.634], [-4.606, 3.264, 11.661], [-1.539, 3.252, 11.64], [-16.934, 3.265, 11.66], [-15.388, 0.002, 11.661], [-12.308, 0.007, 11.634], [-9.231, 0.006, 11.635], [-6.151, 0.002, 11.662], [-3.071, -0.01, 11.661], [-18.468, -0.009, 11.662], [-15.378, 1.11, 13.18], [-12.3, 1.131, 13.114], [-9.244, 1.129, 13.116], [-6.162, 1.107, 13.186], [-3.053, 1.053, 13.249], [-18.49, 1.056, 13.25], [-13.85, 2.211, 13.182], [-10.77, 2.212, 13.156], [-7.69, 2.21, 13.184], [-4.597, 2.204, 13.233], [-1.542, 2.238, 13.232], [-16.943, 2.205, 13.232], [-1.556, -0.077, 14.726], [-0.235, 2.101, 15.505], [-4.204, -0.107, 14.825], [-2.879, 2.101, 15.504], [-6.809, -0.088, 14.857], [-5.524, 2.104, 15.563], [-9.452, -0.046, 14.832], [-8.152, 2.14, 15.602], [-12.121, -0.044, 14.831], [-10.787, 2.155, 15.603], [-14.766, -0.084, 14.856], [-13.425, 2.143, 15.602], [-17.373, -0.108, 14.83], [-16.054, 2.108, 15.569], [-2.872, -0.102, 17.074], [-1.557, 2.092, 17.738], [-5.517, -0.079, 17.157], [-4.193, 2.102, 17.757], [-8.157, -0.044, 17.17], [-6.842, 2.12, 17.791], [-10.788, -0.028, 17.158], [-9.476, 2.137, 17.8], [-13.42, -0.041, 17.169], [-12.102, 2.138, 17.801], [-16.058, -0.075, 17.161], [-14.735, 2.121, 17.793], [-0.24, -0.101, 17.078], [-17.384, 2.103, 17.76], [-1.558, -0.781, 19.88], [-0.239, 1.395, 19.88], [-4.195, -0.781, 19.88], [-2.877, 1.395, 19.88], [-6.833, -0.781, 19.88], [-5.514, 1.395, 19.88], [-9.47, -0.781, 19.88], [-8.152, 1.395, 19.88], [-12.108, -0.781, 19.88], [-10.789, 1.395, 19.88], [-14.745, -0.781, 19.88], [-13.427, 1.395, 19.88], [-17.383, -0.781, 19.88], [-16.064, 1.395, 19.88], [-2.877, -0.056, 22.008], [-1.558, 2.12, 22.008], [-5.514, -0.056, 22.008], [-4.195, 2.12, 22.008], [-8.152, -0.056, 22.008], [-6.833, 2.12, 22.008], [-10.789, -0.056, 22.008], [-9.47, 2.12, 22.008], [-13.426, -0.056, 22.008], [-12.108, 2.12, 22.008], [-16.064, -0.056, 22.008], [-14.745, 2.12, 22.008], [-0.239, -0.056, 22.008], [-17.383, 2.12, 22.008]]}, "structure_relaxed_by_DFT": {"cell_angstrom": [[0.0, 4.352, 0.0], [-18.462, 0.0, 0.0], [0.0, 0.0, 27.508]], "elements": ["C", "C", "C", "C", "C", "C", "Si", "Si", "Si", "Si", "Si", "Si", "C", "C", "C", "C", "C", "C", "Si", "Si", "Si", "Si", "Si", "Si", "C", "C", "C", "C", "C", "C", "Si", "Si", "Si", "Si", "Si", "Si", "C", "C", "C", "C", "C", "C", "Si", "Si", "Si", "Si", "Si", "Si", "C", "C", "C", "C", "C", "C", "Si", "Si", "Si", "Si", "Si", "Si", "C", "C", "C", "C", "C", "C", "Si", "Si", "Si", "Si", "Si", "Si", "Ru", "Ru", "Ru", "Ru", "Ru", "Ru", "Ru", "Ru", "Ru", "Ru", "Ru", "Ru", "Ru", "Ru", "Ru", "Ru", "Ru", "Ru", "Ru", "Ru", "Ru", "Ru", "Ru", "Ru", "Ru", "Ru", "Ru", "Ru", "Ru", "Ru", "Ru", "Ru", "Ru", "Ru", "Ru", "Ru", "Ru", "Ru", "Ru", "Ru", "Ru", "Ru", "Ru", "Ru", "Ru", "Ru", "Ru", "Ru", "Ru", "Ru", "Ru", "Ru", "Ru", "Ru", "Ru", "Ru"], "positions_angstrom": [[-13.84, 3.303, 5.5], [-10.763, 3.303, 5.5], [-7.686, 3.303, 5.5], [-4.609, 3.303, 5.5], [-1.532, 3.303, 5.5], [-16.917, 3.303, 5.5], [-15.378, 4.153, 5.724], [-12.301, 4.153, 5.724], [-9.224, 4.153, 5.724], [-6.147, 4.153, 5.724], [-3.07, 4.153, 5.724], [-18.455, 4.153, 5.724], [-15.382, 1.123, 7.006], [-12.304, 1.123, 7.006], [-9.228, 1.123, 7.006], [-6.15, 1.123, 7.006], [-3.073, 1.123, 7.006], [-18.459, 1.123, 7.006], [-13.843, 2.186, 6.974], [-10.766, 2.186, 6.974], [-7.689, 2.186, 6.974], [-4.612, 2.186, 6.974], [-1.535, 2.186, 6.974], [-16.92, 2.186, 6.974], [-13.847, 3.264, 8.569], [-10.77, 3.264, 8.569], [-7.693, 3.264, 8.569], [-4.616, 3.264, 8.569], [-1.539, 3.264, 8.569], [-16.924, 3.264, 8.569], [-15.385, 0.0, 8.569], [-12.308, 0.0, 8.569], [-9.231, 0.0, 8.569], [-6.154, 0.0, 8.569], [-3.077, 0.0, 8.569], [0.0, 0.0, 8.569], [-15.39, 1.101, 10.109], [-12.311, 1.11, 10.095], [-9.227, 1.109, 10.096], [-6.148, 1.1, 10.109], [-3.075, 1.091, 10.112], [-0.001, 1.092, 10.112], [-13.849, 2.19, 10.102], [-10.769, 2.19, 10.099], [-7.689, 2.189, 10.101], [-4.615, 2.18, 10.099], [-1.538, 2.173, 10.096], [-16.923, 2.18, 10.099], [-13.854, 3.304, 11.62], [-10.768, 3.306, 11.611], [-7.683, 3.303, 11.621], [-4.609, 3.275, 11.634], [-1.538, 3.256, 11.636], [-16.93, 3.278, 11.633], [-15.399, 0.017, 11.668], [-12.312, 0.02, 11.644], [-9.225, 0.02, 11.646], [-6.139, 0.015, 11.667], [-3.068, -0.008, 11.657], [-18.471, -0.007, 11.658], [-15.389, 1.115, 13.21], [-12.308, 1.129, 13.151], [-9.228, 1.13, 13.154], [-6.148, 1.11, 13.212], [-3.069, 1.051, 13.215], [-18.47, 1.055, 13.215], [-13.864, 2.232, 13.163], [-10.768, 2.221, 13.144], [-7.669, 2.232, 13.165], [-4.568, 2.209, 13.19], [-1.54, 2.189, 13.201], [-16.971, 2.212, 13.188], [-1.555, -0.202, 14.807], [-0.227, 1.951, 15.438], [-4.196, -0.209, 14.824], [-2.882, 1.952, 15.438], [-6.841, -0.202, 14.845], [-5.542, 1.95, 15.452], [-9.47, -0.178, 14.835], [-8.169, 1.98, 15.548], [-12.105, -0.177, 14.835], [-10.787, 1.993, 15.574], [-14.733, -0.201, 14.847], [-13.406, 1.982, 15.554], [-17.377, -0.21, 14.826], [-16.029, 1.951, 15.458], [-2.878, -0.238, 17.081], [-1.556, 1.962, 17.677], [-5.522, -0.227, 17.123], [-4.192, 1.965, 17.684], [-8.156, -0.2, 17.186], [-6.828, 1.975, 17.716], [-10.787, -0.191, 17.195], [-9.472, 1.982, 17.746], [-13.417, -0.198, 17.19], [-12.101, 1.982, 17.748], [-16.051, -0.225, 17.128], [-14.746, 1.975, 17.72], [-0.231, -0.238, 17.083], [-17.381, 1.966, 17.686], [-1.556, -0.92, 19.783], [-0.237, 1.255, 19.783], [-4.193, -0.92, 19.783], [-2.874, 1.255, 19.783], [-6.831, -0.92, 19.783], [-5.512, 1.255, 19.783], [-9.468, -0.92, 19.783], [-8.15, 1.255, 19.783], [-12.106, -0.92, 19.783], [-10.787, 1.255, 19.783], [-14.743, -0.92, 19.783], [-13.424, 1.255, 19.783], [-17.381, -0.92, 19.783], [-16.062, 1.255, 19.783], [-2.874, -0.195, 21.911], [-1.556, 1.981, 21.911], [-5.512, -0.195, 21.911], [-4.193, 1.981, 21.911], [-8.15, -0.195, 21.911], [-6.831, 1.981, 21.911], [-10.787, -0.195, 21.911], [-9.468, 1.981, 21.911], [-13.424, -0.195, 21.911], [-12.106, 1.981, 21.911], [-16.062, -0.195, 21.911], [-14.743, 1.981, 21.911], [-0.237, -0.195, 21.911], [-17.381, 1.981, 21.911]]}, "notes_on_the_results": {"warnings": ["Relaxed from where they part, the two sides would give 4.45 J/m². The work to part is less, since a side lies lower when it's relaxed as it was first made.", "By PET-MAD's energies of known phases, these two would react, by 0.24 eV an atom. This is their contact before any new phase has grown."]}, "run_times": ["search of a film's placings with PET-MAD (128 atoms): 134 s on 16 vCPUs (AMD EPYC).", "r²SCAN+rVV10 relaxation of a slab, 5 runs (56 to 128 atoms): 41 to 1,039 s each on 16 vCPUs (AMD EPYC, Intel Xeon).", "r²SCAN+rVV10 levels of a slab (128 atoms): 99 s on 16 vCPUs (AMD EPYC)."]}